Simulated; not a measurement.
{"subject": "Diffusion of one H adatom on Ag(110)", "series": ["Adatoms on Ag(110), in which the adatom changes", "H adatoms on metals' fcc (110) faces, in which the substrate's metal changes"], "substrate": "The cell has Ag₈₄ and one adatom, in 11.53 × 12.23 Å at 90°, and is 24.1 Å high. It was cut from the fcc crystal (a = 4.077 Å in r²SCAN+rVV10), with close-packed rows along x, and its lowest 36 atoms are held. The clean slab was relaxed in each semilocal method, also from one random shake, which found nothing lower by over 0.02 eV. No other reconstruction was tried, whatever the real face does.", "method": {"r²SCAN+rVV10": "Plane-wave PAW in the DFT code, with a cutoff of 510 eV (the middle of a smooth one), 3 × 3 k-points centred on Γ, Gaussian smearing of 0.15 eV extrapolated to zero, and a dipole correction. Sites and saddles were run without spin, unless a test of each found a lower magnetic state. Each site and saddle is converged to 0.03 eV/Å on DFT's own forces, and each saddle's DFT curvature along its path is negative or nearly zero, unless a doubt says otherwise. Forces had an SCF tolerance of 1e-6 eV an atom, which is looser than the default. Each energy had the default, and the program's search for lower electronic states.", "PBEsol": "Converged in the same way at its own lattice constant (-0.6%), with a cutoff of 510 eV. Its points began at r²SCAN+rVV10's, and it had no search of its own for other sites or paths.", "RPBE": "Converged in the same way at its own lattice constant (+3.3%), with a cutoff of 510 eV. Its points began at r²SCAN+rVV10's, and it had no search of its own for other sites or paths.", "search": "The learned potential PET-MAD-S v1.6.0 and then PET-OMAD-S v1.0.0, corrected to this case's 17 r²SCAN+rVV10 points, proposed the structures. From 7 unlike places it found 3 sites and traced 6 paths between sites. Exchange with the surface's atoms isn't covered. Every energy here is DFT's, but which sites a saddle joins, and the stability of each point in other directions, rest on that corrected potential.", "left_out": "The energies have no zero-point or thermal part, and no spin–orbit coupling. The cell is neutral, and the surface has no defects but those named."}, "known_errors": ["Against 87 measured barriers on flat faces, mostly of metals, r²SCAN+rVV10's median error is 26% (0.08 eV), more often too high than too low, which misses our mark of 20%. Between cases that share an adatom or a substrate and differ by over 0.1 eV, it has the right order in 169 of 186 pairs, with a mean error of 47% of the mean difference. The measurements have errors too, and those of different laboratories sometimes differ severalfold. On the 67 that all three have, the median errors are 25% in r²SCAN+rVV10, 26% in PBEsol and 19% in RPBE.", "Against 26 measured adsorption energies of metal atoms, nearly all on metals, r²SCAN+rVV10's median error is 26% (0.53 eV; always guessing the measured median gives 15%), and it binds too strongly in 21. That misses our mark of 10%.", "A harder search from other starts, begun on another potential, was made for 24 random cases of this sort. It changed none of 31 barriers by over 0.03 eV, and 2 more had a value in only one of the searches. Rearranged structures are only met by chance, and it met one over 0.1 eV below the usual search's lowest in 1 of those cases. In one its lowest site was 1.6 eV (20%) higher.", "In 15 random cases on flat metals, two more layers with a finer k-mesh and more vacuum changed barriers by a mean of 0.01 eV (2% of their mean size) and at most 0.03 eV, and adsorption energies by a mean of 0.04 eV (1% or less of their mean size) and at most 0.14 eV. In 1 case the larger cell gave no barrier. In one more the two cells' lowest sites were unlike structures, 2.8 eV apart.", "In 11 random cases on flat metals, a wider cell changed barriers by a mean of 0.01 eV (3% of their mean size) and at most 0.07 eV, and adsorption energies by a mean of 0.04 eV (1% of their mean size) and at most 0.11 eV. In one more the two cells' lowest sites were unlike structures, 1.1 eV apart."], "meanings": "An adsorption energy is from the clean slab and the free atom, and is negative where the atom binds. A barrier for hopping is the highest saddle on the lowest route that was found from the adatom's lowest site to a copy of it, less that site's energy. A structure counts as rearranged, and not as a site, if an atom of the slab has left its place, or if the adatom lies over 2 Å below where it would touch the slab from above (by covalent radii).", "energies_eV": {"barrier for hopping, in the easiest direction": {"r²SCAN+rVV10": 0.134, "PBEsol": 0.134, "RPBE": 0.139}, "adsorption energy": {"r²SCAN+rVV10": -2.163, "PBEsol": -2.264, "RPBE": -1.896}}, "agreement_between_methods": ["The barrier for hopping spans 0.005 eV among these 3 methods, or 4% of their mean size.", "The adsorption energy spans 0.368 eV among these 3 methods, or 17% of their mean size.", "They agree on the sign of each energy that more than one of them gives."], "rates_per_second": {"about": "At 25, 100, 250 and 400 °C, for crossing one copy of that saddle from the site that its barrier counts from, by transition-state theory with no tunnelling or recrossing. Every method takes r²SCAN+rVV10's prefactors, which treat the adatom alone, on a held slab, as a quantum harmonic oscillator. The prefactors haven't been checked against measurements, and an error of 0.1 eV in a barrier changes a rate 49-fold at 25 °C and 5.6-fold at 400 °C.", "hopping, in the easiest direction": {"prefactor": "1.9e13, 1.8e13, 1.7e13, 1.6e13 (from vibrations of 17.0, 25.0 and 26.1 THz at the site, and 24.7 and 28.6 THz across the saddle)", "note": "The barrier is under 3 kT from 250 °C in r²SCAN+rVV10 and PBEsol, and from 400 °C in RPBE. The motion is then no longer by separate hops, and the rate is only a scale.", "r²SCAN+rVV10": "1.0e11, 2.7e11, 8.5e11, 1.6e12", "PBEsol": "1.0e11, 2.7e11, 8.5e11, 1.6e12", "RPBE": "8.5e10, 2.3e11, 7.6e11, 1.5e12", "fastest_over_slowest": "1.2, 1.2, 1.1, 1.1"}}, "routes_in_r²SCAN+rVV10": {"barrier for hopping, in the easiest direction": "Routes of this height span the whole plane. On the corrected potential one of them has 2 moves, of 1.8 and 1.8 Å, and advances by (2.9, 0.0) Å."}, "sites_and_saddles_in_r²SCAN+rVV10": {"lowest site": {"place": "1.0 Å from a hollow of the trough", "nearest_neighbours_A": "2 Ag at 1.88, 1 Ag at 1.99", "height_over_the_clean_slab's_outermost_atom_A": 0.45, "most_displaced_atom_of_the_slab": "Ag, by 0.06 Å", "adatom's_Bader_charge_e": -0.24, "adatom's_Hirshfeld_moment_muB": 0.0, "change_in_the_work_function_eV": 0.0, "atoms_around_the_adatom_A": "H 0.00 0.00 0.00; Ag -1.47 1.09 -0.43; Ag 1.47 1.09 -0.43; Ag 0.00 -1.00 -1.72; Ag -1.46 -3.06 -0.45; Ag 1.46 -3.06 -0.45; Ag -2.89 -0.98 -1.78; Ag 2.90 -0.98 -1.79; Ag 0.00 3.13 -1.81; Ag -1.44 1.07 -3.28; Ag 1.45 1.07 -3.28"}, "saddle of the hop": {"energy_over_the_lowest_site_eV": 0.134, "place": "0.8 Å from a hollow of the trough", "nearest_neighbours_A": "1 Ag at 1.84, 1 Ag at 1.87", "height_over_the_clean_slab's_outermost_atom_A": 0.38, "most_displaced_atom_of_the_slab": "Ag, by 0.05 Å", "adatom's_Bader_charge_e": -0.23, "adatom's_Hirshfeld_moment_muB": 0.0, "change_in_the_work_function_eV": -0.01, "adatom's_rough_share_of_the_motion_along_the_path": 0.94, "atoms_around_the_adatom_A": "H 0.00 0.00 0.00; Ag -0.78 1.63 -0.38; Ag 0.69 -0.43 -1.68; Ag -0.77 -2.45 -0.38; Ag 2.13 1.65 -0.38; Ag -2.23 -0.41 -1.74; Ag 2.14 -2.49 -0.38; Ag -0.77 1.64 -3.22; Ag 3.57 -0.41 -1.71; Ag -3.67 1.64 -0.38; Ag -0.77 -2.45 -3.21; Ag 0.67 3.68 -1.72; Ag 2.12 1.63 -3.20"}, "other site 1": {"energy_over_the_lowest_site_eV": 0.05, "place": "a long bridge, in the trough", "nearest_neighbours_A": "2 Ag at 2.03, 2 Ag at 2.04", "height_over_the_clean_slab's_outermost_atom_A": 0.1, "most_displaced_atom_of_the_slab": "Ag, by 0.04 Å", "adatom's_Bader_charge_e": -0.23, "adatom's_Hirshfeld_moment_muB": 0.0, "change_in_the_work_function_eV": -0.03, "atoms_around_the_adatom_A": "H 0.00 0.00 0.00; Ag 0.00 2.02 -0.11; Ag 0.00 -2.03 -0.11; Ag 1.47 0.00 -1.42; Ag -1.47 0.00 -1.42; Ag -2.91 2.07 -0.10; Ag 2.91 2.07 -0.10; Ag -2.91 -2.07 -0.10; Ag 2.91 -2.07 -0.10; Ag 0.00 2.05 -2.94; Ag 0.00 -2.05 -2.94"}}, "clean_surface": {"work_function_eV": {"r²SCAN+rVV10": 4.19, "PBEsol": 4.29, "RPBE": 3.98}, "top_layer's_d_band_centre_from_the_Fermi_level_eV": {"r²SCAN+rVV10": {"Ag": -4.32}}}, "free_atom": {"moment_muB": {"r²SCAN+rVV10": 1.0, "PBEsol": 1.0, "RPBE": 1.0}}, "run_times": ["r²SCAN+rVV10 relaxation of a bulk metal in the DFT code (1 atoms): 8 s on 8 vCPUs (AMD EPYC).", "r²SCAN+rVV10 relaxation of a clean slab (84 atoms): 518 s on 16 vCPUs (AMD EPYC).", "search for sites and paths on the learned potential PET-MAD-S v1.6.0 (85 atoms): 83 s on 8 vCPUs (AMD EPYC).", "r²SCAN+rVV10 single points that steer the search in the DFT code, 3 runs (85 atoms): 16 to 25 s each on one H100.", "search for sites and paths on the learned potential PET-OMAD-S v1.0.0, corrected to the DFT points so far, 3 runs (85 atoms): 164 to 208 s each on 8 vCPUs (AMD EPYC, Intel Xeon).", "r²SCAN+rVV10 points that settle a minimum, and its search for lower states, in the DFT code, 2 runs (85 atoms): 39 to 46 s each on one H100.", "r²SCAN+rVV10 points that settle a saddle, and its search for lower states, in the DFT code, 2 runs (85 atoms): 46 to 53 s each on one H100.", "r²SCAN+rVV10 single point of a clean slab, with the search for lower states, in the DFT code (84 atoms): 33 s on one H100.", "r²SCAN+rVV10 states of a free atom in the DFT code (1 atoms): 43 s on 8 vCPUs (AMD EPYC).", "r²SCAN+rVV10 single points for the adatom's vibrations in the DFT code, 2 runs (85 atoms): 26 to 33 s each on one H100.", "PBEsol relaxation of a bulk metal in the DFT code (1 atoms): 8 s on 8 vCPUs (AMD EPYC).", "PBEsol relaxation of a clean slab, 2 runs (84 atoms): 24 to 316 s each on 16 vCPUs (AMD EPYC).", "PBEsol single point of a clean slab, with the search for lower states, in the DFT code (84 atoms): 29 s on one H100.", "PBEsol states of a free atom in the DFT code (1 atoms): 8 s on 8 vCPUs (AMD EPYC).", "PBEsol points that settle a minimum, and its search for lower states, in the DFT code, 2 runs (85 atoms): 28 to 37 s each on one H100.", "PBEsol points that settle a saddle, and its search for lower states, in the DFT code, 2 runs (85 atoms): 33 to 46 s each on one H100.", "RPBE relaxation of a bulk metal in the DFT code (1 atoms): 8 s on 8 vCPUs (AMD EPYC).", "RPBE relaxation of a clean slab, 2 runs (84 atoms): 24 to 328 s each on 16 vCPUs (AMD EPYC).", "RPBE single point of a clean slab, with the search for lower states, in the DFT code (84 atoms): 26 s on one H100.", "RPBE states of a free atom in the DFT code (1 atoms): 10 s on 8 vCPUs (AMD EPYC).", "RPBE points that settle a minimum, and its search for lower states, in the DFT code, 2 runs (85 atoms): 34 to 35 s each on one H100.", "RPBE points that settle a saddle, and its search for lower states, in the DFT code, 2 runs (85 atoms): 35 to 37 s each on one H100."]}